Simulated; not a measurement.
{"formula": "Si2SeS3", "space_group": "Cm", "property": "point defect", "of": {"defect": "N on Se's site"}, "method": {"name": "HSE06 supercell at one k-point, with the atoms held where r²SCAN+rVV10 left them after a search in PBEsol, and corrected for its size", "program": "VASP 6.6.1, with our DFT code for the band gap and the permittivities, and pydefect 0.10.1 for the correction", "known_error": "Only two deep acceptors' levels were checked, which were 0.06 and 0.13 eV deeper than measured."}, "notes": ["Charges from +1 to −1 were calculated, in a supercell of 48 atoms whose images lie 11.2 Å apart. There, at one mean-value k-point, away from Γ, VASP relaxed eight defect structures with PBEsol, and then, with r²SCAN+rVV10, the best at each charge that the defect held. A relaxation stops, often at its first step in the second functional, once it is predicted to gain under 4 meV more in the first or 8 meV in the second, and that gain is counted. One that runs out of steps may have up to 50 meV left. The size correction (after Kumagai and Oba) uses a static permittivity of 3.7 to 8.0 by axis.", "Only the nearest neighbours are listed, so longer bonds may be left out.", "The remaining notes are on the crystal's structure and ground state.", "The gap in r²SCAN+rVV10 is typically 20 to 30% too narrow, by our tests."], "caution": "Some of these results are doubtful; see the notes after them.", "values": {"host_band_gap_eV": 3.49, "stable_charges": [0, -1], "transition_levels": [{"charges": "0/-1", "above_valence_band_eV": 0.97, "below_conduction_band_eV": 2.52}]}, "structure": {"cell": {"a": 11.173, "b": 5.597, "c": 5.618, "beta": 119.97}, "sites": [["Si", "4b", 0, 0.2472, 0], ["Se", "2a", 0.3722, 0, 0.6461], ["S", "2a", 0.1181, 0, 0.9115], ["S", "2a", 0.6164, 0, 0.3186], ["S", "2a", 0.8865, 0, 0.1012]], "relaxed_in": "r²SCAN+rVV10", "starting_structure": "a calculated one from the Open Quantum Materials Database"}, "ground_state": {"method": "r²SCAN+rVV10", "program": "our DFT code", "energy_above_hull_meV_per_atom": 13, "magnetic_order": "none"}, "notes_on_the_results": {"notes": ["VASP then ran HSE06 on two of the defect's structures and on the perfect cell, with the atoms held. Those are the states that were stable in r²SCAN or might become so, and the hybrid hasn't tested any other charge. The valence-band top is the perfect cell's highest level, moved by r²SCAN's step from its k-point to the true top, and the gap of 3.5 eV is HSE06's by our DFT code.", "As the Fermi level rises through the gap, the defect's charge goes from 0 to −1. (0/−1) lies 0.97 eV above the valence-band top and 2.52 eV below the conduction-band bottom. No positive state was found to be stable in the gap.", "Counting from the valence-band top, the study from r²SCAN+rVV10's energies, in the same gap, has (0/−1) at 1.05 eV.", "At a charge of −1, it has 2 Si at 1.68 Å, where Se had 2 Si at 2.27 Å, and lies 0.7 Å off the site. At a charge of 0, with one unpaired electron and 60% of the atoms' spin on one N, it has 2 Si at 1.71 Å, where Se had 2 Si at 2.27 Å, and lies 0.7 Å off the site.", "At a charge of 0, HSE06 leaves a force of 1.2 eV/Å, net of any in the perfect cell, on an atom, so that state might gain up to some tenths of an eV by relaxing.", "HSE06 often makes so wide a gap too narrow, by a few tenths of an eV or, in the widest, by over 2 eV, so levels may lie further from one edge or both than is given, and one just inside the true gap may be missed."]}, "run_times": {"this_property": ["Our DFT code, r²SCAN single point, 2 runs (6 atoms): 8 s (4×4×4 k-mesh) and 14 s (245 k-points) on 4 vCPUs (AMD EPYC).", "Our DFT code, r²SCAN single point with band energies, 4 runs (6 atoms): from 8 s (4×4×4 k-mesh, bands at 10 k-points) to 18 s (4×4×4 k-mesh, bands at 132 k-points) on 4 vCPUs (AMD EPYC), summing to 46 s.", "Our DFT code, HSE06 single point with band energies (6 atoms, 4×4×4 k-mesh, bands at 2 k-points): 34 s on 16 vCPUs (AMD EPYC).", "Our DFT code, r²SCAN DFPT Γ-point phonons, permittivity and Born charges with their ground state (6 atoms, 4×4×4 k-mesh, further k-points of its own for the field's response): 16 s on 16 vCPUs (AMD EPYC).", "pydefect, finite-size charge corrections, 9 runs: 2 to 3 s each on 4 vCPUs, summing to 21 s.", "Its runs, timed or not, include those on the perfect crystal, and the semilocal search for the defect's structures."]}}